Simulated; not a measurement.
{"material": "Mo₀.₅W₀.₅Se₂ on WTe₂", "family": "stacked monolayers of transition-metal dichalcogenides", "design": {"first": "WTe2", "second": "Mo0.5W0.5Se2"}, "what": "The band offsets of one monolayer on another. The barrier for an electron is the second sheet's conduction edge less the first's, and for a hole the first's valence edge less the second's. Where a sheet's two faces are of different elements, the one named last faces the other sheet. A polar sheet's free structure may be given either way up. No sheet's stability was tested. Structures are Cartesian, in Å.", "method": "Each free sheet is relaxed in r²SCAN+rVV10 within its structure type, after a rough relaxation in PBEsol. Its band edges against the vacuum are HSE06's, with r²SCAN's shift by spin–orbit coupling. A slightly strained common cell, relaxed in r²SCAN+rVV10, adds the dipole that joining makes. It stands for a twisted or incommensurate stack, on which the spacing and binding depend. The sheets' mixing of states and screening of each other are left out, as are excitons, and an alloy is one ordered cell. All is in VASP, without spin polarisation.", "check_against_measurements": {"summary": "Five measured barriers for electrons, all between dichalcogenides of Mo, W or Pt, were missed by 0.07 eV on average, and the difference between two that share a sheet by 0.13 eV, against 0.29 for predicting no change. Three are differences of excitons' energies that neglect their binding, so are probably too small (Baranowski 2017, Catanzaro 2023, Zhao 2024), one is converted from a valence offset (Li 2021, with Goryca 2019's gaps), and the only one from tunnelling spectra was missed by 0.26 eV (Zhang 2025). No polar sheet, no sheet of Zr, Hf or Pd, and no gap or binding energy was checked.", "properties": {"barrier for electrons": {"bar": "missed, with only five measured junctions and four independent changes, where it asks for six of each (their error in a change was 0.13 eV, against 0.29 for predicting none)", "least_change_taken_as_resolved": "0.3 eV"}}, "failed": {"barrier for holes": "an error in a change of 1.12 eV, against a bar of 0.35 and 1.07 for predicting no change, mostly through three doubtful measurements among nine"}}, "warnings": ["This is the prismatic form of WTe₂. The monolayer that is grown has the distorted 1T′ structure instead, with a far smaller gap (Tang et al., arXiv:1703.03151)."], "caution": "Some of these results are doubtful; see the notes after them.", "first": {"name": "WTe2", "formula": "WTe2", "structure_type": "trigonal prisms, like MoS₂", "edges_against_the_facing_vacuum_eV": {"r2SCAN": {"valence": -4.834, "conduction": -3.668}, "HSE06": {"valence": -4.999, "conduction": -3.532}, "HSE06_with_spin_orbit_shift": {"valence": -4.718, "conduction": -3.578}}, "edges_in_this_cell's_zone": ["K", "K"], "gap_eV": 1.139, "least_direct_gap_eV": 1.139, "vacuum_rise_from_far_to_facing_side_eV": -0.0, "before_relaxing": {"symbols": ["Te", "W", "Te"], "cell": [[3.6025, 0.0, 0.0], [-1.80125, 3.119857, 0.0], [0.0, 0.0, 17.598054]], "positions": [[-0.0, 2.079904, 7.0], [0.0, 0.0, 8.799027], [-0.0, 2.079904, 10.598054]]}, "relaxed": {"symbols": ["Te", "W", "Te"], "cell": [[3.541878, 0.0, 0.0], [-1.770939, 3.067357, 0.0], [0.0, 0.0, 17.598324]], "positions": [[-0.0, 2.044904, 7.0], [-0.0, 0.0, 8.799162], [-0.0, 2.044904, 10.598324]]}}, "second": {"name": "Mo0.5W0.5Se2", "formula": "MoWSe4", "structure_type": "trigonal prisms, with the metals ordered in a 2×2 cell", "edges_against_the_facing_vacuum_eV": {"r2SCAN": {"valence": -5.431, "conduction": -3.841}, "HSE06": {"valence": -5.625, "conduction": -3.689}, "HSE06_with_spin_orbit_shift": {"valence": -5.459, "conduction": -3.7}}, "edges_in_this_cell's_zone": ["K", "K"], "gap_eV": 1.759, "least_direct_gap_eV": 1.759, "vacuum_rise_from_far_to_facing_side_eV": -0.0, "before_relaxing": {"symbols": ["Se", "Mo", "Se", "Se", "Mo", "Se", "Se", "W", "Se", "Se", "W", "Se"], "cell": [[6.7072, 0.0, 0.0], [-3.3536, 5.808606, 0.0], [0.0, 0.0, 17.349461]], "positions": [[-0.0, 1.936202, 7.0], [0.0, 0.0, 8.674731], [-0.0, 1.936202, 10.349461], [-1.6768, 4.840505, 7.0], [-1.6768, 2.904303, 8.674731], [-1.6768, 4.840505, 10.349461], [3.3536, 1.936202, 7.0], [3.3536, 0.0, 8.674731], [3.3536, 1.936202, 10.349461], [1.6768, 4.840505, 7.0], [1.6768, 2.904303, 8.674731], [1.6768, 4.840505, 10.349461]]}, "relaxed": {"symbols": ["Se", "Mo", "Se", "Se", "Mo", "Se", "Se", "W", "Se", "Se", "W", "Se"], "cell": [[6.614551, 0.000337, 0.0], [-3.306984, 5.727864, 0.0], [0.0, 0.0, 17.327171]], "positions": [[0.001063, 1.909902, 7.0], [0.004813, 0.002779, 8.663585], [0.001063, 1.909902, 10.327171], [-1.652429, 4.773834, 7.0], [-1.648679, 2.866711, 8.663585], [-1.652429, 4.773834, 10.327171], [3.306635, 1.909087, 7.002465], [-0.004978, 5.72499, 8.663585], [3.306635, 1.909087, 10.324706], [1.653143, 4.773019, 7.002465], [1.648514, 2.861058, 8.663585], [1.653143, 4.773019, 10.324706]]}}, "alignment": "type II, with electrons in Mo₀.₅W₀.₅Se₂ and holes in WTe₂, 1.06 eV apart", "barriers_from_first_into_second_eV": {"electron": -0.079, "hole": 0.699}, "stack": {"principal_strains": [[0.0181, 0.0181], [-0.0171, -0.0172]], "spacing_A": 3.719, "rigid_binding_meV_per_A2": 17.35, "rise_of_second_sheet_by_the_dipole_eV": 0.042, "before_relaxing": {"symbols": ["Te", "W", "Te", "Te", "W", "Te", "Te", "W", "Te", "Te", "W", "Te", "Te", "W", "Te", "Te", "W", "Te", "Te", "W", "Te", "Te", "W", "Te", "Te", "W", "Te", "Te", "W", "Te", "Te", "W", "Te", "Te", "W", "Te", "Te", "W", "Te", "Se", "Mo", "Se", "Se", "Mo", "Se", "Se", "W", "Se", "Se", "W", "Se", "Se", "Mo", "Se", "Se", "Mo", "Se", "Se", "W", "Se", "Se", "W", "Se", "Se", "Mo", "Se", "Se", "Mo", "Se", "Se", "W", "Se", "Se", "W", "Se", "Se", "Mo", "Se", "Se", "Mo", "Se", "Se", "W", "Se", "Se", "W", "Se"], "cell": [[13.001786, 0.0, 0.0], [6.501485, 11.259534, 0.0], [0.0, 0.0, 24.354495]], "positions": [[11.50205, 8.949887, 7.0], [10.001921, 10.393416, 8.799162], [11.50205, 8.949887, 10.598324], [15.002485, 8.083769, 7.0], [13.502356, 9.527298, 8.799162], [15.002485, 8.083769, 10.598324], [5.501135, 7.217651, 7.0], [17.002791, 8.66118, 8.799162], [5.501135, 7.217651, 10.598324], [9.00157, 6.351533, 7.0], [7.50144, 7.795062, 8.799162], [9.00157, 6.351533, 10.598324], [12.502005, 5.485415, 7.0], [11.001876, 6.928944, 8.799162], [12.502005, 5.485415, 10.598324], [3.000655, 4.619297, 7.0], [14.502311, 6.062826, 8.799162], [3.000655, 4.619297, 10.598324], [6.50109, 3.753179, 7.0], [5.00096, 5.196708, 8.799162], [6.50109, 3.753179, 10.598324], [10.001525, 2.887061, 7.0], [8.501396, 4.33059, 8.799162], [10.001525, 2.887061, 10.598324], [13.50196, 2.020943, 7.0], [12.001831, 3.464472, 8.799162], [13.50196, 2.020943, 10.598324], [4.00061, 1.154824, 7.0], [2.50048, 2.598354, 8.799162], [4.00061, 1.154824, 10.598324], [7.501045, 0.288706, 7.0], [6.000915, 1.732236, 8.799162], [7.501045, 0.288706, 10.598324], [17.502966, 10.682123, 7.0], [9.501351, 0.866118, 8.799162], [17.502966, 10.682123, 10.598324], [8.001615, 9.816005, 7.0], [0.0, 0.0, 8.799162], [8.001615, 9.816005, 10.598324], [10.060588, 3.92263, 17.354495], [10.056905, 5.797036, 15.69091], [10.060588, 3.92263, 14.027324], [11.685663, 1.107746, 17.354495], [11.68198, 2.982152, 15.69091], [11.685663, 1.107746, 14.027324], [6.811815, 3.923596, 17.35203], [10.066518, 0.17299, 15.69091], [6.811815, 3.923596, 14.029789], [8.436891, 1.108713, 17.35203], [8.441443, 2.987874, 15.69091], [8.436891, 1.108713, 14.029789], [3.559695, 3.92263, 17.354495], [16.557798, 5.797036, 15.69091], [3.559695, 3.92263, 14.027324], [5.18477, 1.107746, 17.354495], [5.181088, 2.982152, 15.69091], [5.18477, 1.107746, 14.027324], [13.312708, 3.923596, 17.35203], [3.565625, 0.17299, 15.69091], [13.312708, 3.923596, 14.029789], [1.935998, 1.108713, 17.35203], [1.94055, 2.987874, 15.69091], [1.935998, 1.108713, 14.029789], [13.31133, 9.552397, 17.354495], [13.307648, 11.426803, 15.69091], [13.31133, 9.552397, 14.027324], [14.936405, 6.737513, 17.354495], [14.932723, 8.61192, 15.69091], [14.936405, 6.737513, 14.027324], [10.062558, 9.553364, 17.35203], [13.317261, 5.802757, 15.69091], [10.062558, 9.553364, 14.029789], [11.687633, 6.73848, 17.35203], [11.692186, 8.617641, 15.69091], [11.687633, 6.73848, 14.029789], [6.810437, 9.552397, 17.354495], [19.808541, 11.426803, 15.69091], [6.810437, 9.552397, 14.027324], [8.435512, 6.737513, 17.354495], [8.43183, 8.61192, 15.69091], [8.435512, 6.737513, 14.027324], [16.563451, 9.553364, 17.35203], [6.816368, 5.802757, 15.69091], [16.563451, 9.553364, 14.029789], [5.18674, 6.73848, 17.35203], [5.191293, 8.617641, 15.69091], [5.18674, 6.73848, 14.029789]]}, "relaxed": {"symbols": ["Te", "W", "Te", "Te", "W", "Te", "Te", "W", "Te", "Te", "W", "Te", "Te", "W", "Te", "Te", "W", "Te", "Te", "W", "Te", "Te", "W", "Te", "Te", "W", "Te", "Te", "W", "Te", "Te", "W", "Te", "Te", "W", "Te", "Te", "W", "Te", "Se", "Mo", "Se", "Se", "Mo", "Se", "Se", "W", "Se", "Se", "W", "Se", "Se", "Mo", "Se", "Se", "Mo", "Se", "Se", "W", "Se", "Se", "W", "Se", "Se", "Mo", "Se", "Se", "Mo", "Se", "Se", "W", "Se", "Se", "W", "Se", "Se", "Mo", "Se", "Se", "Mo", "Se", "Se", "W", "Se", "Se", "W", "Se"], "cell": [[13.001786, 0.0, 0.0], [6.501485, 11.259534, 0.0], [0.0, 0.0, 24.64238]], "positions": [[11.502135, 8.949739, 7.000758], [10.003054, 10.392749, 8.776549], [11.504171, 8.948924, 10.556869], [15.002557, 8.083945, 7.000658], [13.50159, 9.52706, 8.776132], [15.001954, 8.087215, 10.555727], [5.501236, 7.217964, 7.00032], [17.002114, 8.662544, 8.776062], [5.503361, 7.221414, 10.548321], [9.002069, 6.351415, 7.000411], [7.503543, 7.795531, 8.775668], [9.006142, 6.348927, 10.549556], [12.502252, 5.485292, 7.000854], [11.004027, 6.928619, 8.776104], [12.503135, 5.485871, 10.555476], [3.000434, 4.619569, 7.000672], [14.501967, 6.064963, 8.776279], [2.997784, 4.623994, 10.551498], [6.50103, 3.753155, 7.0], [4.999895, 5.197355, 8.775108], [6.498278, 3.751402, 10.54673], [10.001858, 2.886944, 7.000793], [8.501867, 4.329595, 8.775203], [10.00074, 2.88281, 10.552495], [13.50183, 2.021004, 7.001242], [12.001947, 3.464537, 8.777476], [13.50141, 2.021472, 10.555403], [4.000341, 1.154743, 7.000778], [2.499518, 2.598997, 8.777088], [3.997922, 1.154314, 10.553837], [7.500956, 0.288501, 7.000709], [5.999745, 1.730486, 8.775467], [7.497529, 0.285777, 10.554817], [17.503218, 10.682207, 7.001062], [9.500328, 0.864739, 8.776745], [17.503394, 10.682544, 10.55517], [8.001831, 9.816233, 7.000869], [0.000395, 0.000195, 8.777104], [8.005836, 9.816155, 10.553555], [10.062605, 3.924068, 17.641276], [10.05654, 5.799264, 15.958033], [10.061289, 3.92861, 14.273098], [11.687336, 1.108633, 17.640053], [11.68231, 2.98288, 15.955507], [11.686784, 1.108962, 14.267832], [6.810683, 3.922371, 17.640659], [10.067294, 0.172077, 15.955043], [6.812678, 3.924125, 14.28251], [8.436122, 1.107268, 17.63794], [8.442854, 2.987915, 15.959022], [8.43827, 1.109571, 14.273226], [3.560566, 3.922951, 17.641598], [3.555116, 5.795252, 15.958958], [3.564447, 3.920523, 14.274602], [5.186795, 1.107834, 17.640828], [5.182731, 2.981441, 15.959725], [5.191348, 1.108754, 14.270596], [13.311015, 3.922732, 17.637727], [3.566543, 0.17333, 15.954957], [13.311209, 3.92287, 14.27068], [1.934576, 1.107562, 17.637358], [1.93991, 2.986346, 15.955819], [1.936124, 1.107002, 14.271101], [13.312688, 9.553262, 17.63947], [6.808371, 0.167173, 15.955806], [13.313347, 9.552996, 14.264765], [14.937104, 6.738223, 17.640411], [14.932331, 8.610887, 15.954972], [14.937075, 6.734789, 14.268535], [10.061227, 9.552991, 17.63772], [13.315976, 5.802267, 15.95494], [10.060073, 9.553979, 14.270214], [11.686316, 6.738167, 17.637332], [11.691401, 8.618336, 15.954397], [11.683758, 6.740017, 14.270427], [6.811228, 9.55403, 17.640801], [0.305221, 0.167764, 15.955198], [6.808219, 9.552138, 14.271361], [8.437146, 6.739225, 17.64238], [8.430939, 8.614043, 15.957683], [8.433457, 6.741318, 14.276536], [16.561357, 9.552397, 17.637941], [6.815786, 5.803104, 15.961461], [16.560254, 9.549197, 14.2708], [5.184495, 6.737614, 17.639794], [5.189352, 8.616241, 15.957438], [5.182992, 6.73362, 14.280713]]}}, "notes_on_the_results": {"warnings": ["One barrier is too near zero for this method to settle the type of alignment."]}, "run_times": ["r²SCAN+rVV10 relaxation of a free sheet in VASP, on 9×9 k-points (3 atoms): 290 s on 16 vCPUs (Intel Xeon).", "r²SCAN and HSE06 bands of a free sheet in VASP, on 18×18 k-points (3 atoms): 364 s on 16 vCPUs (AMD EPYC).", "r²SCAN bands of a free sheet with spin–orbit coupling in VASP, on 36×36 k-points (3 atoms): 452 s on 16 vCPUs (AMD EPYC).", "r²SCAN+rVV10 relaxation of a free sheet in VASP, on 5×5 k-points (12 atoms): 2,702 s on 16 vCPUs (Intel Xeon).", "r²SCAN and HSE06 bands of a free sheet in VASP, on 6×6 k-points (12 atoms): 463 s on 60 vCPUs (Intel Xeon).", "r²SCAN bands of a free sheet with spin–orbit coupling in VASP, on 6×6 k-points (12 atoms): 241 s on 60 vCPUs (Intel Xeon).", "r²SCAN+rVV10 search for the stack's spacing in VASP, on 2×2 k-points (87 atoms): 2,800 s on 60 vCPUs (Intel Xeon).", "r²SCAN+rVV10 relaxation of the stack in VASP, on 2×2 k-points (87 atoms): 2,159 s on 60 vCPUs (AMD EPYC).", "r²SCAN+rVV10 energy and dipole of the stack in VASP, on 2×2 k-points (87 atoms): 710 s on 60 vCPUs (Intel Xeon).", "r²SCAN+rVV10 energy and dipole of the stack's lower sheet in VASP, on 2×2 k-points (39 atoms): 451 s on 60 vCPUs (Intel Xeon).", "r²SCAN+rVV10 energy and dipole of the stack's upper sheet in VASP, on 2×2 k-points (48 atoms): 646 s on 60 vCPUs (AMD EPYC)."]}